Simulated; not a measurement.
{"molecule": "RhS", "what": "The cross section and rate for the ionisation of rhodium monosulfide by electrons, with its polarisability, in the gas", "formula": "RhS", "about": "Each species is calculated as one molecule in vacuum, in its lowest form found. Molecules are chosen to fill series, and some have never been made.", "series": ["The ions of MS, in the gas"], "method": {"structure": "The lowest form found of the neutral, a quartet, from starts that the learned potential OrbMol-v2 proposed. It was relaxed in ωB97X-D3(BJ), in PySCF.", "cross_section": "The binary-encounter-Bethe (BEB) model of Kim and Rudd (Phys. Rev. A 50, 3954), a formula with no fitted constant, on the binding and kinetic energies of Hartree–Fock orbitals from PySCF 2.15.1. Those are in def2-TZVP. The level with the largest share (100%) of the orbital that ωB97X-D3(BJ)'s ion lacks is moved to ωB97M-V's vertical ionisation energy, as is any that lies above that, and the others keep Hartree–Fock's energies, which are often too deep. The rates depend strongly on those levels, so they're rougher than the peak. It's the total over all the ions that a collision gives, but leaves out excitation followed by autoionisation. Orbitals of like energies are listed together. Atoms beyond Ne have that basis uncontracted, and SBKJC core potentials, after Huo and Kim (Chem. Phys. Lett. 319, 576). Ionisation from those cores is left out.", "on_G₀W₀'s_levels": "The same sum, on ωB97X-D3(BJ)'s orbitals in that basis, with their binding energies from PySCF's G₀W₀ (density-fitted, by analytic continuation), and with no level moved. Each estimates a band of the photoelectron spectrum, without spin–orbit coupling, though beyond about 20 eV a real band often breaks up into satellites. Levels that DFT puts deeper than 40 eV only keep DFT's energies, and are marked so. A level's make-up is Löwdin's, in the free atoms' orbitals. Each spin has levels of its own, which only roughly stand for the ion's multiplets.", "dipole_and_polarisability": "ωB97M-V without its VV10 term, in PySCF, with all electrons in x2c-TZVPPall and diffuse functions. The polarisability is the electronic part alone, from the dipole in small static fields."}, "checks_against_measurements": ["On 1 measured peak cross section of a transition metal's compound, BEB on Hartree–Fock's levels is off by 0.30 Å² (2.0%), but that is too few to judge. BEB on G₀W₀'s levels is off by 9.7%.", "The rates, and the cross sections away from the peak, aren't checked.", "On 23 measured first photoelectron bands of transition metals' compounds (mostly closed shells), G₀W₀ is off by a mean of 0.25 eV (2.6%) and at most 0.7 eV, which passes the limit of 5% that was set beforehand. Their deeper levels aren't checked.", "On 16 measured polarisabilities (of hydrides, halides, three metallocenes and OsO4), ωB97M-V is off by a mean of 0.31 Å³ (3.6%), which passes the limit of 6% that was set beforehand, as do its trends. It had no case like this one, so this counts as unchecked."], "vertical_ionisation_energy_eV": {"ωB97M-V": 8.33, "PBE0-D3(BJ)": 8.28, "r²SCAN-D4": 8.23, "B2GP-PLYP-D3(BJ)": 8.54, "CCSD(T)": 8.35}, "Hartree–Fock_orbitals_[binding_eV,kinetic_eV,electrons]": [[8.9, 29.8, 1], [9.1, 37.4, 2], [9.7, 31.8, 2], [10.2, 73.4, 2, "moved to the ionisation energy"], [10.8, 28.6, 1], [12.0, 74.9, 2], [14.4, 63.0, 3], [22.0, 16.1, 1], [24.8, 15.1, 1], [61.2, 64.0, 1], [62.4, 65.2, 2], [65.5, 64.7, 2], [68.0, 65.0, 1], [99.8, 43.1, 1], [103.3, 43.0, 1]], "BEB_cross_section_Å²": {"10 eV": 0.467, "12 eV": 1.55, "15 eV": 3.23, "20 eV": 5.53, "30 eV": 8.22, "50 eV": 10.1, "70 eV": 10.3, "100 eV": 9.82, "200 eV": 7.73, "500 eV": 4.55, "1000 eV": 2.76}, "its_peak": {"eV": 65, "Å²": 10.3}, "BEB_rate_coefficient_for_Maxwellian_electrons_m³_per_s": {"kT = 2 eV": {"value": 7.1e-16, "with_the_methods'_highest_and_lowest_ionisation_energies": [6.9e-16, 7.3e-16]}, "kT = 3 eV": {"value": 4.4e-15, "with_the_methods'_highest_and_lowest_ionisation_energies": [4.3e-15, 4.5e-15]}, "kT = 5 eV": {"value": 2.2e-14, "with_the_methods'_highest_and_lowest_ionisation_energies": [2.2e-14, 2.2e-14]}, "kT = 10 eV": {"value": 9.1e-14, "with_the_methods'_highest_and_lowest_ionisation_energies": [9e-14, 9.1e-14]}}, "on_G₀W₀'s_levels": {"G₀W₀_levels_[binding_eV,kinetic_eV,electrons,make-up]": [[8.1, 72.1, 2, "100% Rh 4d"], [8.5, 37.0, 1, "44% S 3p, 32% Rh 4d"], [8.7, 42.8, 2, "65% S 3p, 34% Rh 4d"], [9.3, 72.8, 2, "100% Rh 4d"], [9.8, 39.7, 2, "51% Rh 4d, 48% S 3p"], [11.0, 37.3, 1, "58% S 3p, 32% Rh 4d"], [11.7, 50.6, 2, "66% Rh 4d, 34% S 3p"], [12.3, 49.8, 1, "54% Rh 4d, 39% S 3p"], [19.7, 15.9, 1, "85% S 3s"], [21.2, 15.1, 1, "88% S 3s"], [55.4, 65.1, 3, "100% Rh 4p", "DFT's"], [56.3, 65.2, 2, "100% Rh 4p", "DFT's"], [58.2, 65.0, 1, "99% Rh 4p", "DFT's"], [89.5, 43.7, 2, "99% Rh 4s", "DFT's"]], "BEB_cross_section_Å²": {"10 eV": 0.66, "12 eV": 1.89, "15 eV": 3.85, "20 eV": 6.31, "30 eV": 9.27, "50 eV": 11.2, "70 eV": 11.5, "100 eV": 11.0, "200 eV": 8.63, "500 eV": 5.06, "1000 eV": 3.06}, "its_peak": {"eV": 66, "Å²": 11.5}, "BEB_rate_coefficient_for_Maxwellian_electrons_m³_per_s": {"kT = 2 eV": 9e-16, "kT = 3 eV": 5.4e-15, "kT = 5 eV": 2.6e-14, "kT = 10 eV": 1e-13}, "agreement": "Its first level, at 8.09 eV, is 4% below ωB97M-V's vertical ionisation energy without its spin–orbit shift. Its peak is 12% above that on Hartree–Fock's levels, and its rate at kT = 3 eV is 21% above theirs."}, "in_ωB97M-V": {"dipole_moment_D": 3.79, "mean_polarisability_Å³": 8.17}, "atoms_in_ωB97X-D3(BJ)_Å": "Rh 0.000 0.000 0.000; S 0.262 0.841 1.844", "run_times": ["ωB97X-D3(BJ) relaxations of a neutral species, with its vibrations, and its single points in four functionals and with spin–orbit coupling, and its ions at that structure, its Hartree–Fock orbitals and its dipole in small fields, in PySCF (2 atoms): 312 s on 4 vCPUs (AMD EPYC).", "ωB97X-D3(BJ) single points of a neutral and its cation, with the neutral's Hartree–Fock orbitals and G0W0 levels, in PySCF (2 atoms): 16 s on 4 vCPUs (AMD EPYC)."]}